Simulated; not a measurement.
{"formula": "Li3PuSe3", "space_group": "R-3", "property": "effective masses", "method": {"name": "r²SCAN without spin–orbit coupling or phonons, as the bare bands' conductivity masses, averaged over each edge's carriers at 300 K", "program": "The DFT code and BoltzTraP2 26.3.1"}, "notes": ["A carrier's mass is the harmonic mean over directions.", "The distance to the next band is the least at one k-point, among the states within 0.1 eV of the edge.", "The masses are averaged over magnetic domains.", "The moments are held in their order, which a real crystal may have lost at 300 K. Another order, even of nearly the same energy, can halve or double a heavy mass.", "Values are capped at 50 mₑ. A heavier mass is only rough, and the interpolation's noise can make it far too light.", "In reality an actinide's 5f bands are much changed by spin–orbit coupling and by correlation, which are left out, so the figures for any edge that is made of them are only a rough guide.", "The remaining notes are on the crystal's structure and ground state.", "A partly filled 5f shell has several states in r²SCAN, and a calculation can end in one that is up to 0.1 eV per atom above the lowest, with another gap and another ranking of the magnetic orders.", "r²SCAN puts the filled 5f levels of plutonium too high and the empty ones too low, so the real gap may be much wider than r²SCAN's.", "With spin–orbit coupling a gap in r²SCAN is usually too narrow, so it needn't be nearer the real one than the gap without.", "r²SCAN can choose the wrong magnetic order, or give one to a crystal that really has none."], "caution": "Some of these results are doubtful; see the notes after them.", "values": {"electron_mass_mₑ": "over 50", "electron_masses_by_direction_mₑ": {"in the ab plane": "over 50", "along c": "over 50"}, "electron_density_of_states_mass_mₑ": 21, "effective_density_of_conduction_states_at_300_K_per_cm3": 2.4e+21, "distance_to_the_next_conduction_band_of_its_spin_eV": 0.02, "hole_mass_mₑ": "over 50", "hole_masses_by_direction_mₑ": {"in the ab plane": "over 50", "along c": "over 50"}, "hole_density_of_states_mass_mₑ": 26, "effective_density_of_valence_states_at_300_K_per_cm3": 3.3e+21, "distance_to_the_next_valence_band_of_its_spin_eV": 0.04}, "structure": {"cell": {"a": 7.39, "c": 20.487}, "sites": [["Li", "18f", 0.0086, 0.309, 0.1219], ["Pu", "6c", 0, 0, 0.3338], ["Se", "18f", 0.0037, 0.3609, 0.9157]], "relaxed_in": "r²SCAN", "starting_structure": "a calculated one from the Alexandria database"}, "ground_state": {"method": "r²SCAN", "program": "dft", "energy_above_hull_meV_per_atom": 16, "magnetic_order": "antiferromagnetic"}, "notes_on_the_results": {"notes": ["Electrons: 130 mₑ in the ab plane and 94 along c, with a harmonic mean of 120. Their density-of-states mass, with all bands and valleys, is 20.7 mₑ. At the edge's own wavevector, the next band of its spin lies 0.05 eV higher. Among the states within 0.1 eV of the edge, that vertical distance falls to about 0.02 eV.", "Holes: 800 mₑ in the ab plane and 720 along c, with a harmonic mean of 770. Their density-of-states mass, with all bands and valleys, is 25.8 mₑ. At the edge's own wavevector, the next band of its spin lies 0.04 eV lower. Among the states within 0.1 eV of the edge, that vertical distance is no smaller.", "The gap of these bands, 0.96 eV, is well under HSE06's, 2.59, so their edges may be other states than the real ones, or have other shapes.", "The magnetic cell is twice as large as the crystal's primitive cell. That folds the bands, so the next band can be the same one, brought from another wavevector.", "The remaining notes are on the crystal's structure and ground state.", "The ground state's moments on plutonium are the spins alone, without the orbital moments that spin–orbit coupling brings. The real moments on plutonium, and their order, may be quite different, or they may vanish.", "In its magnetic order, a distortion strains the crystal by up to 0.4%, which is averaged out in the structure that is given.", "The ground state's band edges weren't searched for again with spin–orbit coupling, so its gap with that may be too wide."], "on_the_method": {"known_error": "We have no test on magnets or on bands as narrow as its electrons' and holes', whose masses depend strongly on the functional, and whose real carriers often hop as small polarons."}}, "run_times": {"this_property": ["r²SCAN single point with band energies, 5 runs (28 atoms, 64 k-points, spin-polarised): from 4.3 min (bands at 1 k-point) to 11 min (bands at 320 k-points) on 16 vCPUs, summing to 39 min.", "BoltzTraP2, band interpolation and Boltzmann transport (28 atoms, 24 bands, 195 irreducible k-points): 6 s on 4 vCPUs (AMD EPYC).", "Together these used 10 vCPU-hours."]}}